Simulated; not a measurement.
{"formula": "Mo2N", "space_group": "I4_1/amd", "property": "the elastic constants, and the bulk, shear and Young's moduli", "method": {"name": "small strains, starting from the crystal as relaxed in rVV10", "program": "VASP 6.6.1", "run_in": "rVV10", "as_run": ["VASP strained the relaxed crystal, in rVV10."], "in_general": "The cell is strained slightly along each independent direction, its atoms are relaxed, and the elastic constants are read from the stresses, in the ground state's own method and magnetic order. The moduli are Hill's means for a dense polycrystal at 0 K. They say how a perfect crystal gives at first, and nothing of when it yields or breaks. Our DFT code, VASP or ABINIT gives the forces and stresses, and our own scripts fit the constants to them. Outside our DFT code they also relax the atoms, and they correct VASP's stress for its cutoff."}, "notes": ["VASP strained the relaxed crystal, in rVV10."], "caution": "Some of these results are doubtful; see the notes after them.", "structure": {"origin_choice": 2, "cell": {"a": 4.296, "c": 8.074}, "sites": [["Mo", "8e", 0, 0.25, 0.1377], ["N", "4a", 0, 0.75, 0.125]], "relaxed_in": "rVV10", "starting_structure": "a measured one from the Crystallography Open Database"}, "values": {"bulk_modulus_in_GPa": 286, "shear_modulus_in_GPa": 82, "Young's_modulus_in_GPa": 225}, "notes_on_the_results": {"notes": ["Elastic constants in GPa (atoms relaxed under strains of about 2%, x along a and y in the plane of a and b): C₁₁ = 510, C₁₂ = 138, C₁₃ = 230, C₃₃ = 363, C₄₄ = 41.2, C₆₆ = 143.", "A polycrystal, by Hill's mean: bulk modulus 286 GPa, shear modulus 82.4 GPa, Young's modulus 225 GPa, Poisson's ratio 0.37. The crystal is so anisotropic that the mean is only a rough guide, since Reuss's and Voigt's bounds put the shear modulus between 67.4 and 97.4 GPa.", "The constants are rough, as the different strains' results disagree by up to 44 GPa.", "A strain moves atoms by up to 0.07 Å, so a constant may depend on the strain's size."], "on_the_method": {"caveats": ["The constants are rough, as the different strains' results disagree by up to 44 GPa."]}}, "run_times": {"this_calculation": ["The learned potential PET-OMat, finite-difference Hessian to precondition DFT's relaxation, 5 runs (6 atoms): 9 to 14 s each on 4 vCPUs (Intel Xeon), summing to 52 s.", "VASP, rVV10 relaxation in a fixed cell for the elastic constants, 5 runs (6 atoms, 16×16×16 k-mesh): from 6.5 min (3 steps) to 73 min (12 steps) on 16 vCPUs, summing to 2.6 h.", "VASP, rVV10 single point for the elastic constants (6 atoms, 16×16×16 k-mesh): 2.2 min on 16 vCPUs (AMD EPYC).", "Together these used 43 vCPU-hours."]}}